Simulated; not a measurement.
{"formula": "BiTeI", "space_group": "P3m1", "property": "the electronic and static permittivities, Born charges and optical vibrations at Γ", "method": {"name": "the dielectric response, starting from the crystal as relaxed in r²SCAN+D3", "program": "our DFT code", "run_in": "r²SCAN+D3", "as_run": ["Our DFT code calculated the response to a field and the vibrations at Γ by perturbation theory in r²SCAN+D3, for the relaxed crystal. The k-mesh may be coarse for the vibrations. It wasn't refined further, since a small error in their forces would change the static permittivity by under 4%."], "by_quantity": ["birefringence: r²SCAN+D3, of the electrons alone, at long wavelengths; in size", "refractive index: r²SCAN+D3, of the electrons alone, at long wavelengths"], "in_general": "Perturbation theory gives the electronic permittivity and, except in most magnets, the Born charges. Where it can't take the ground state's functional, another stands in. Harmonic vibrations give the ions' part. Against measurements, r²SCAN's electronic permittivity was typically 5% off (HSE06's 2%), at worst 31% high or 66% low, and the top frequency 3%. Across 120 crystals, r²SCAN's static permittivity was typically 4% off below 20, and 21% above. Our DFT code gives the electrons' response and force constants. A repeat uses VASP. Our own scripts take slopes where runs give only forces or Berry phases, impose symmetry and sum rules, find the modes, and apply Gonze and Lee's formulas.", "caveats": ["It is sometimes given in P3, a subgroup of this structure's P3m1."]}, "caution": "Some of these results are doubtful; see the notes after them.", "structure": {"cell": {"a": 4.363, "c": 7.025}, "sites": [["Bi", "1a", 0, 0, 0], ["Te", "1b", "1/3", "2/3", 0.2415], ["I", "1c", "2/3", "1/3", 0.7014]], "relaxed_in": "r²SCAN+D3", "starting_structure": "a calculated one from the Materials Project"}, "values": {"electronic_permittivity": 10.37, "static_permittivity": 25.8, "refractive_index": 3.22, "birefringence": 0.781, "lowest_optical_vibration_at_Γ_in_cm⁻¹": 61, "highest_vibration_at_Γ_without_the_longitudinal_shift_in_cm⁻¹": 153, "highest_vibration_at_Γ_with_the_longitudinal_shift_in_cm⁻¹": 155}, "notes_on_the_results": {"notes": ["Our DFT code calculated the response to a field and the vibrations at Γ by perturbation theory in r²SCAN+D3, for the relaxed crystal. The k-mesh may be coarse for the vibrations. It wasn't refined further, since a small error in their forces would change the static permittivity by under 4%.", "Electronic permittivity ε∞, with the ions held: 11.97 in the plane of a and b and 7.17 along c, with a mean of 10.37. Well below the gap and above the vibrations, the mean gives a refractive index of 3.220, and the birefringence is 0.781, with the lower index for a field along c.", "Born charges in e, as means over directions: Bi +4.25 (principal values +1.74, +5.51 and +5.51), Te −1.90 (principal values −2.80, −2.80 and −0.10), I −2.36 (principal values −2.71, −2.71 and −1.64). For a shift and a field along c they are +1.74, −0.10 and −1.64.", "Static permittivity, with the ions free and the cell held: 34.5 in the plane of a and b and 8.39 along c, with a mean of 25.8. Of the 15.4 that the ions add to the mean, 12.6 comes from the vibration at 61 cm⁻¹ (kinetic energy 65% I and 34% Bi) and 2.43 from that at 109 cm⁻¹ (72% Te and 21% Bi). The polar vibrations' mean frequency, weighted by what each adds and taken over inverse squares, is 65 cm⁻¹.", "Optical vibrations at Γ, without the longitudinal shift, in cm⁻¹: 61* (×2), 101*, 109* (×2), 153*. Those marked * are infrared-active. The lowest one's kinetic energy is 65% I and 34% Bi, and the highest one's 52% Te and 46% Bi. With the field that a long polar wave brings, the highest frequency in any direction is 155 cm⁻¹, and that vibration's kinetic energy is 49% Bi and 47% Te."]}, "run_times": {"this_calculation": ["Our DFT code, r²SCAN+D3 DFPT Γ-point phonons, permittivity and Born charges with their ground state (3 atoms, 144 k-points, 144-point k-mesh for the field's response in a reduced basis): 4.0 min on 4 vCPUs (Intel Xeon)."]}}